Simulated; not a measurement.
{"title": "HCl breaking the Si–O back bond of (*O)₂SiF₂, with H₂O as the proton's relay, on α-cristobalite SiO₂(101) with 4.9 single silanols per nm² (after 1 HF)", "sort": "cleavage of a back bond", "process": "chemical etching, by neutral molecules or atoms in a vacuum, with no ions, light or solvent", "equation": "(*O)₂SiF₂ + HCl(g) + H₂O(g) → (*O)SiClF₂ + *OH + H₂O(g)", "notation": "A star marks an atom that is bound to the rest of the solid, a dot a dangling bond, and (g) one molecule or atom in the gas.", "surface": "α-cristobalite SiO₂(101) with 4.9 single silanols per nm². On the reacting Si atom, F took the place of OH. The surface had already been through (*O)₃SiF + HF(g) → (*O)₂SiF₂ + *OH. Each earlier step gave the lowest such product that a search found, whatever its barrier.", "molecules": ["HCl, hydrogen chloride", "H₂O, water"], "series": [{"series": "A molecule breaks one of a surface atom's bonds (the proton's relay: H₂O; the surface: α-cristobalite SiO₂(101) with 4.9 single silanols per nm²; the site: 1; the bond: to *O (a back bond); the atom's end groups: F₂; the atom's bonds to the solid: 2; the earlier steps: 1 × HF)", "what_changes": "the etchant", "here": "HCl"}, {"series": "A molecule breaks one of a surface atom's bonds (the etchant: HCl; the surface: α-cristobalite SiO₂(101) with 4.9 single silanols per nm²; the site: 1; the bond: to *O (a back bond); the atom's end groups: F₂; the atom's bonds to the solid: 2; the earlier steps: 1 × HF)", "what_changes": "the proton's relay", "here": "H₂O"}, {"series": "A molecule breaks one of a surface atom's bonds (the etchant: HCl; the proton's relay: H₂O; the atom's end groups: F₂; the atom's bonds to the solid: 2; the earlier steps: 1 × HF; the kind of bond: one to the solid)", "what_changes": "the surface and its site", "here": "α-cristobalite SiO₂(101) with 4.9 single silanols per nm²; site 1; (*O)₂SiF₂; bond to *O (a back bond)"}, {"series": "A molecule breaks one of a surface atom's bonds (the etchant: HCl; the proton's relay: H₂O; the surface: α-cristobalite SiO₂(101) with 4.9 single silanols per nm²; the site: 1; the atom's end groups at first: F; the kind of bond: one to the solid; the earlier steps' gas: HF)", "what_changes": "the number of earlier steps on that atom", "here": "1, (*O)₂SiF₂, bond to *O (a back bond)"}], "method": {"slab": "The slab was cut from the bulk crystal, with two sheets of tetrahedra. Its lowest layers are held at the bulk's places, and their cut bonds are capped with H. Its top was annealed with the learned potential PET-MAD-S 1.6, and r²SCAN+rVV10 then chose among several forms. For this record DFT relaxed all but the 40 held atoms of the slab's 113 (Si₃₂H₁₆O₆₃F₂), in a periodic cell of 12.86 by 12.86 Å at 99° (1.63 nm²) that is 25 Å high.", "dft": "Plane-wave PAW DFT in our DFT code, with a cutoff of 570 eV (around which the plane waves fade out), the Γ point alone, Gaussian smearing of 0.01 eV and a dipole correction. Each gas is one molecule in a box, at the same cutoff. Structures were converged on r²SCAN+rVV10's own forces, to 0.03 eV/Å unless a doubt says otherwise, by our optimiser, in which a learned potential only chooses the next point. Each energy is then a single point with a search for lower electronic states, magnetic ones included. The values in HSE06-D3(BJ), rev-vdW-DF2, RPBE and ωB97M-V are such single points on r²SCAN+rVV10's structures, and not those methods' own minima or saddles. RPBE has no dispersion term, so can put a state that dispersion binds, as it does a large adsorbed molecule, far too high. VASP 6.6.1 repeated r²SCAN+rVV10's single points, with its own PAW datasets and a cutoff of 600 eV.", "search": "Paths were searched with the potential PET-MAD (PET-MAD-S 1.6, learned from r²SCAN without spin), with D3(BJ) added. From 2 choices of reacting atoms it relaxed 165 poses with the bonds half made, tried to climb from 15 of them to saddles, and drove the bonds from 16 other starts, and found 25 paths, repeats included. 9 of the lowest paths were then tried in DFT. The record gives one that runs downhill from the gas if there is one, and otherwise the lowest, preferring those without side reactions. Each saddle has a negative curvature in DFT, and was followed down on both sides. A lower path, or another reaction altogether, may exist. Any barrier between the gas and the path's start wasn't searched for in DFT. Beside those counts, a second search from 28 new starts, with another learned potential, offered DFT two further paths. The path that is given came from it. The lowest product was also sought by a second search, from new starts. Adsorbed forms were then sought again, by 234 relaxations on PET-MAD, this time also keeping those in which a proton passes to a base. DFT relaxed none of the new forms.", "clusters": "A value “on a cluster” is the slab's in ωB97M-V, plus the named method's less ωB97M-V's on H7ClF2O3Si2, which is cut from each structure around the reacting atoms, with H on its 4 cut bonds. A gas is its own cluster. Those runs are our DFT code's, all-electron and scalar-relativistic, with the functionals in x2c-TZVPPall with added diffuse functions, and with no counterpoise correction. CCSD(T) is on restricted Hartree–Fock orbitals, with a frozen core and frozen natural orbitals, in x2c-TZVPPall, and MP2 adds the step to x2c-QZVPPall with diffuse functions, without extrapolating. Whatever the cluster leaves out, such as most of a molecule's binding by dispersion, stays the hybrid's. As a test of the cut, the change from r²SCAN+rVV10 to ωB97M-V in the reaction energy differs by 0.02 eV between cluster and slab, or 8% of that value. The lowest product has a cluster of its own, around its reacting atoms and any other changed bonds, which is cut from the surface before the step too. No test of that cut is given.", "zero_point_terms": "They are harmonic, from the vibrations of 11 atoms at and around the reacting bonds, with all the others held.", "warnings": "The optimiser's points go through the program's interface for dynamics, which can warn of a trajectory's energy whenever the search jumps to an unrelated structure. A real change of electronic state at a given structure shows against its single point, and is then listed as a doubt."}, "known_errors": ["Where 17 saddles from the same search were set against experiments, mostly for small molecules on silicon and metals, r²SCAN+rVV10's energy from the gas was off by 0.38 eV on average (70% of their mean size), and too low in 16. Against seven measured activation energies of eliminations from silanes, halodisilanes and germanes in the gas, r²SCAN+rVV10 with zero-point terms was off by 0.18 eV on average (8%), and missed our mark on the changes between like reactions (0.28 eV off, or about 100% of their mean size). On those molecules ωB97M-V (7%) and CCSD(T) (5%) met our marks. The highest step of one atom's removal didn't predict the measured activation energies of eight whole etches of Si and SiO₂, and missed our mark. Three of those, all by halogens or their atoms, had a stage for which no path to a stable product was found, and the other five were off by 0.8 eV on average (about 80%).", "In a random 44 steps with a whole barrier, a harder search from another seed moved that by a mean 0.04 eV (3%), and lowered no highest saddle by over 0.05 eV, but in two it found only a barrier 0.3 or 0.5 eV (5 or 48%) higher. Of eight with a partial or stray path, it lowered one by 1.05 eV (75% of those barriers' mean). Of 11 with no barrier, it gave a saddle in one. ", "Energies are electronic ones, extrapolated to no smearing, with no zero-point, thermal or entropy terms and no spin–orbit coupling. They hold for this slab and coverage, and the slab's size wasn't varied for this case.", "A lower adsorbed form may still lie nearby. ", "A surface that earlier steps prepared may not be in its lowest form. "], "doubts": ["Some of these results are doubtful; see the notes after them."], "reacting_bonds": {"mechanism_searched": "The reacting Si atom gains Cl, and the O atom from which it parts gains H. The proton goes by way of H₂O, which takes it and gives up one of its own.", "site_and_mechanism": "by a relay", "bonds_to_form": ["Si81–Cl114", "O116–H115", "O85–H117"], "bonds_to_break": ["Cl114–H115", "O116–H117", "Si81–O85"]}, "outcome": "One saddle was found on the path. The step's largest rise is from the path's start to the products apart.", "values": [{"quantity": "barrier, for a later part of the step", "definition": "The energy of the saddle less that of the path's start.", "eV": {"r²SCAN+rVV10": 1.01, "CCSD(T) on a cluster": 1.09, "HSE06-D3(BJ)": 1.06, "rev-vdW-DF2": 1.02, "RPBE": 1.24, "ωB97M-V": 0.96, "r²SCAN+rVV10 in VASP": 1.02}, "agreement": "The slab's 4 methods with dispersion span 0.10 eV, or 10% of r²SCAN+rVV10's value.", "zero_point_term_to_add_eV": {"r²SCAN+rVV10": 0.06}}, {"quantity": "saddle's energy from the gas, for a later part of the step", "definition": "The energy of the saddle less that of the reactants apart. It's negative where the saddle lies below the gas's level.", "eV": {"r²SCAN+rVV10": -0.02, "CCSD(T) on a cluster": 0.4, "HSE06-D3(BJ)": 0.08, "rev-vdW-DF2": 0.07, "RPBE": 0.89, "ωB97M-V": 0.19, "r²SCAN+rVV10 in VASP": -0.02}, "agreement": "The slab's 4 methods with dispersion lie on both sides of zero, and span 0.21 eV.", "zero_point_term_to_add_eV": {"r²SCAN+rVV10": 0.22}}, {"quantity": "reverse barrier, for a part of the step", "definition": "The energy of the saddle less that of the path's end.", "eV": {"r²SCAN+rVV10": 0.36, "CCSD(T) on a cluster": 0.57, "HSE06-D3(BJ)": 0.4, "rev-vdW-DF2": 0.34, "RPBE": 0.51, "ωB97M-V": 0.47, "r²SCAN+rVV10 in VASP": 0.37}, "agreement": "The slab's 4 methods with dispersion span 0.13 eV, or 36% of r²SCAN+rVV10's value.", "zero_point_term_to_add_eV": {"r²SCAN+rVV10": -0.01}}, {"quantity": "largest rise", "definition": "Each method's own largest rise from one state to a later one, between the reactants and the products, among the states that it calculated. In r²SCAN+rVV10 it's from the path's start to the products apart. In r²SCAN+rVV10 its surface after the step lies 0.24 eV above the lowest product found, so a better way to the gas may need up to that much less.", "eV": {"r²SCAN+rVV10": 1.3, "CCSD(T) on a cluster": 1.09, "HSE06-D3(BJ)": 1.29, "rev-vdW-DF2": 1.28, "RPBE": 1.24, "ωB97M-V": 1.08, "r²SCAN+rVV10 in VASP": 1.3}, "agreement": "The slab's 4 methods with dispersion span 0.22 eV, or 17% of r²SCAN+rVV10's value.", "zero_point_term_to_add_eV": {"r²SCAN+rVV10": -0.03}}, {"quantity": "adsorption energy", "definition": "The energy of the path's start less that of the reactants apart. It's negative where the gas binds, and includes a proton's move to a base. Only places near the reacting sites were searched.", "eV": {"r²SCAN+rVV10": -1.03, "CCSD(T) on a cluster": -0.69, "HSE06-D3(BJ)": -0.98, "rev-vdW-DF2": -0.95, "RPBE": -0.35, "ωB97M-V": -0.77, "r²SCAN+rVV10 in VASP": -1.04}, "agreement": "The slab's 4 methods with dispersion agree on the sign, and span 0.26 eV, or 25% of r²SCAN+rVV10's value. RPBE, without dispersion, has the same sign as r²SCAN+rVV10.", "zero_point_term_to_add_eV": {"r²SCAN+rVV10": 0.16}}, {"quantity": "reaction energy", "definition": "The energy of the products apart less that of the reactants apart. It's negative where the step releases energy. The surface after was relaxed from this path's end, and may not be in its lowest form.", "eV": {"r²SCAN+rVV10": 0.26, "CCSD(T) on a cluster": 0.4, "HSE06-D3(BJ)": 0.3, "rev-vdW-DF2": 0.33, "RPBE": 0.71, "ωB97M-V": 0.3, "r²SCAN+rVV10 in VASP": 0.25}, "agreement": "The slab's 4 methods with dispersion agree on the sign, and span 0.07 eV, or 27% of r²SCAN+rVV10's value. RPBE, without dispersion, has the same sign as r²SCAN+rVV10.", "zero_point_term_to_add_eV": {"r²SCAN+rVV10": 0.13}}, {"quantity": "reaction energy to the lowest product found", "definition": "The same equation's energy, to the lowest product of a separate search over sites and conformers, which a learned potential proposed and DFT relaxed. No path to that product was calculated. This case's series take this value. Its route or site: by a relay. In it O78 is bonded to H117 and Si54; Si81 is bonded to F111, F112, O85 and Cl114; Cl114 is bonded to Si81; H117 is bonded to O78.", "eV": {"r²SCAN+rVV10": 0.02, "CCSD(T) on a cluster": 0.12, "HSE06-D3(BJ)": 0.02, "rev-vdW-DF2": 0.03, "RPBE": 0.25, "ωB97M-V": 0.06, "r²SCAN+rVV10 in VASP": 0.01}, "agreement": "The slab's 4 methods with dispersion agree on the sign, and span 0.04 eV."}, {"quantity": "reaction energy before anything leaves", "definition": "The energy of the path's end less that of the reactants apart.", "eV": {"r²SCAN+rVV10": -0.38, "CCSD(T) on a cluster": -0.17, "HSE06-D3(BJ)": -0.33, "rev-vdW-DF2": -0.27, "RPBE": 0.37, "ωB97M-V": -0.28, "r²SCAN+rVV10 in VASP": -0.4}, "agreement": "The slab's 4 methods with dispersion agree on the sign, and span 0.11 eV, or 29% of r²SCAN+rVV10's value. RPBE, without dispersion, has the opposite sign to r²SCAN+rVV10.", "zero_point_term_to_add_eV": {"r²SCAN+rVV10": 0.24}}, {"quantity": "desorption energy of what leaves", "definition": "The energy of the products apart less that of the path's end. It includes the surface's relaxation afterwards, and no barrier to it was searched for. In r²SCAN+rVV10 its surface after the step lies 0.24 eV above the lowest product found, so a better way to the gas may need up to that much less.", "eV": {"r²SCAN+rVV10": 0.65, "CCSD(T) on a cluster": 0.57, "HSE06-D3(BJ)": 0.63, "rev-vdW-DF2": 0.6, "RPBE": 0.34, "ωB97M-V": 0.59, "r²SCAN+rVV10 in VASP": 0.65}, "agreement": "The slab's 4 methods with dispersion agree on the sign, and span 0.06 eV, or 9% of r²SCAN+rVV10's value. RPBE, without dispersion, has the same sign as r²SCAN+rVV10.", "zero_point_term_to_add_eV": {"r²SCAN+rVV10": -0.11}}], "notes": ["Where two minima follow each other on the path, the saddle between them wasn't located. They can differ in conformation or in bonding.", "No rate is given, since the barrier or the vibrations that were calculated don't support one."], "states": {"about": "All of these are r²SCAN+rVV10's, unless a key names another method. An atom's number is its place in the cell, and a bonded neighbour is any atom within about 1.3 times the sum of the covalent radii, which at a saddle can be a mere contact. Energies count from the surface before the step, with any arriving gas far away. An imaginary wavenumber is from DFT's curvature along a direction that the optimiser's model gave, so its size is a lower limit. Stiff vibrations are the harmonic ones above 1300 cm⁻¹, of the atoms around the reacting bonds alone. A slab's gap and edges are those of the whole thin slab at its k-points, surface states and underside included, so they aren't the material's own. Where a molecule has no bound empty level, its LUMO is a state of its box. The dipole is the whole cell's, and is positive where its positive end is on top.", "in_order": [{"state": "the surface before the step", "is": "a minimum", "lengths_Å": {"Si81–O85": 1.6}, "bonded_neighbours_Å": {"Si81": "F112 1.57, F111 1.58, O78 1.60, O85 1.60", "O85": "Si81 1.60, Si61 1.61"}, "bader_charges_e": {"Si81": 3.39, "O85": -1.68}, "gap_eV": {"r²SCAN+rVV10": 6.63, "HSE06-D3(BJ)": 7.74}, "band_edges_from_the_vacuum_eV": {"r²SCAN+rVV10": {"highest_filled": -8.2, "lowest_empty": -1.57}, "HSE06-D3(BJ)": {"highest_filled": -9.13, "lowest_empty": -1.39}}, "dipole_e_Å": -0.15, "angles_deg": {"Si81–O85–Si61": 159}}, {"state": "the first arriving gas", "is": "a molecule of HCl", "lengths_Å": {"Cl114–H115": 1.28}, "stiff_vibrations_per_cm": [2973], "bonded_neighbours_Å": {"Cl114": "H115 1.28", "H115": "Cl114 1.28"}, "bader_charges_e": {"Cl114": -0.29, "H115": 0.29}, "homo_lumo_gap_eV": {"r²SCAN+rVV10": 7.77, "HSE06-D3(BJ)": 8.29}}, {"state": "the second arriving gas", "is": "a molecule of H₂O", "lengths_Å": {"O116–H117": 0.96}, "stiff_vibrations_per_cm": [1643, 3811, 3912], "bonded_neighbours_Å": {"O116": "H117 0.96, H118 0.96", "H117": "O116 0.96"}, "bader_charges_e": {"O116": -1.14, "H117": 0.57}, "homo_lumo_gap_eV": {"r²SCAN+rVV10": 7.22, "HSE06-D3(BJ)": 7.97}}, {"state": "the path's start", "is": "a minimum", "energy_eV": -1.03, "lengths_Å": {"Si81–Cl114": 5.43, "O116–H115": 1.2, "O85–H117": 2.2, "Cl114–H115": 1.56, "O116–H117": 0.97, "Si81–O85": 1.61}, "stiff_vibrations_per_cm": [1462, 1691, 3136, 3678], "bonded_neighbours_Å": {"Si81": "F112 1.57, F111 1.58, O78 1.59, O85 1.61", "O85": "Si81 1.61, Si61 1.62", "Cl114": "H115 1.56", "H115": "O116 1.20, Cl114 1.56", "O116": "H117 0.97, H118 1.00, H115 1.20", "H117": "O116 0.97"}, "bader_charges_e": {"Si81": 3.38, "O85": -1.68, "Cl114": -0.64, "H115": 0.56, "O116": -1.18, "H117": 0.63, "sum over the atoms from the gas": 0.03}, "gap_eV": {"r²SCAN+rVV10": 5.96, "HSE06-D3(BJ)": 6.84}, "dipole_e_Å": -0.52}, {"state": "the saddle", "is": "a saddle", "energy_eV": -0.02, "lengths_Å": {"Si81–Cl114": 2.3, "O116–H115": 1.01, "O85–H117": 1.76, "Cl114–H115": 2.02, "O116–H117": 1.0, "Si81–O85": 1.73}, "angles_deg": {"H115–Cl114–Si81": 94, "O85–Si81–Cl114": 86, "Cl114–H115–O116": 150, "H117–O116–H115": 99, "O116–H117–O85": 146, "Si81–O85–H117": 110}, "imaginary_wavenumber_per_cm": 79, "stiff_vibrations_per_cm": [1658, 1724, 2572, 2976, 3165], "bonded_neighbours_Å": {"Si81": "F112 1.59, F111 1.65, O78 1.65, O85 1.73, Cl114 2.30", "O85": "Si61 1.62, Si81 1.73", "Cl114": "Si81 2.30", "H115": "O116 1.01", "O116": "H117 1.00, H115 1.01, H118 1.03", "H117": "O116 1.00"}, "bader_charges_e": {"Si81": 3.32, "O85": -1.65, "Cl114": -0.74, "H115": 0.64, "O116": -1.21, "H117": 0.67}, "gap_eV": {"r²SCAN+rVV10": 6.36, "HSE06-D3(BJ)": 7.28}, "dipole_e_Å": 0.09}, {"state": "intermediate 1", "is": "a minimum", "energy_eV": -0.32, "lengths_Å": {"Si81–Cl114": 2.08, "O116–H115": 0.96, "O85–H117": 1.03, "Cl114–H115": 3.68, "O116–H117": 1.53, "Si81–O85": 1.99}}, {"state": "the path's end", "is": "a minimum", "energy_eV": -0.38, "lengths_Å": {"Si81–Cl114": 2.02, "O116–H115": 0.96, "O85–H117": 1.0, "Cl114–H115": 4.8, "O116–H117": 1.68, "Si81–O85": 2.68}, "stiff_vibrations_per_cm": [1644, 3146, 3629, 3834], "bonded_neighbours_Å": {"Si81": "F112 1.57, F111 1.61, O78 1.59, Cl114 2.02", "O85": "H117 1.00, Si61 1.63", "Cl114": "Si81 2.02", "H115": "O116 0.96", "O116": "H115 0.96, H118 0.97", "H117": "O85 1.00"}, "bader_charges_e": {"Si81": 3.31, "O85": -1.5, "Cl114": -0.77, "H115": 0.59, "O116": -1.19, "H117": 0.66}, "gap_eV": {"r²SCAN+rVV10": 6.34, "HSE06-D3(BJ)": 7.36}, "dipole_e_Å": 0.16}, {"state": "the surface after the step", "is": "a minimum", "lengths_Å": {"Si81–Cl114": 2.02, "O85–H117": 0.96, "Si81–O85": 2.81}, "stiff_vibrations_per_cm": [3810], "bonded_neighbours_Å": {"Si81": "F112 1.57, F111 1.59, O78 1.60, Cl114 2.02", "O85": "H117 0.96, Si61 1.64", "Cl114": "Si81 2.02", "H117": "O85 0.96"}, "bader_charges_e": {"Si81": 3.31, "O85": -1.44, "Cl114": -0.78, "H117": 0.63}, "gap_eV": {"r²SCAN+rVV10": 6.51, "HSE06-D3(BJ)": 7.54}, "band_edges_from_the_vacuum_eV": {"r²SCAN+rVV10": {"highest_filled": -7.94, "lowest_empty": -1.43}, "HSE06-D3(BJ)": {"highest_filled": -8.84, "lowest_empty": -1.3}}, "dipole_e_Å": 0.1}, {"state": "the leaving gas", "is": "a molecule of H₂O", "lengths_Å": {"O116–H115": 0.96}, "stiff_vibrations_per_cm": [1642, 3812, 3913], "bonded_neighbours_Å": {"H115": "O116 0.96", "O116": "H115 0.96, H118 0.96"}, "bader_charges_e": {"H115": 0.57, "O116": -1.14}, "homo_lumo_gap_eV": {"r²SCAN+rVV10": 7.22, "HSE06-D3(BJ)": 7.97}}]}, "structures": {"about": "Positions in Å of the reacting groups and the atoms that hold them, with the vacuum along +z. The minima and saddles are r²SCAN+rVV10's. The slab is periodic in its plane, so two bonded atoms may be printed a cell apart.", "the path's start": "Si61 7.36 14.17 11.88; O78 3.69 13.32 12.43; Si81 4.87 13.15 13.48; O85 6.35 13.50 12.95; F111 4.58 14.18 14.65; F112 4.88 11.74 14.18; Cl114 8.07 16.67 16.10; H115 8.16 15.17 15.67; O116 8.34 14.04 15.33; H117 7.65 13.77 14.70; H118 9.21 14.08 14.83", "the saddle": "Si61 7.34 14.10 11.83; O78 4.08 13.39 12.22; Si81 4.84 13.40 13.68; O85 6.40 13.41 12.94; F111 3.44 13.78 14.47; F112 5.03 11.98 14.38; Cl114 5.73 14.90 15.18; H115 7.50 13.94 15.28; O116 8.14 13.24 14.93; H117 7.63 12.96 14.12; H118 9.03 13.67 14.63", "the path's end": "Si61 7.51 14.02 11.78; O78 3.81 13.35 12.47; Si81 4.20 13.19 14.00; O85 6.61 13.15 12.82; F111 2.81 13.01 14.79; F112 4.94 11.87 14.39; Cl114 5.01 14.79 14.92; H115 8.55 11.55 14.82; O116 8.25 12.47 14.80; H117 7.15 12.79 13.58; H118 9.05 13.01 14.70"}, "notes_on_the_results": {"doubts": ["Si81–O85 parted between intermediate 1 and the path's end, where no saddle was located, so the saddles given are those of other parts of the step.", "At the path's start Cl114–H115 parted already. No saddle was located for that, and one may lie higher."]}, "run_times": ["r²SCAN+rVV10 relaxation in our DFT code, with the learned potential PET-MAD choosing the steps, 19 runs (111 to 118 atoms): 30 to 282 s each on 16 vCPUs (AMD EPYC, AMD EPYC 9755, Intel Xeon, Intel Xeon 6975P-C).", "r²SCAN+rVV10 single point in our DFT code, with a search for lower electronic states, 23 runs (111 to 118 atoms): 40 to 175 s each on 16 vCPUs (AMD EPYC, Intel Xeon, Intel Xeon 6975P-C).", "search for the lowest product with the learned potential PET-MAD and D3(BJ), 3 runs (113 to 118 atoms): 576 to 597 s each on 16 vCPUs (AMD EPYC).", "r²SCAN+rVV10 relaxation of a molecule in our DFT code, with the learned potential PET-MAD choosing the steps, 4 runs (2 to 3 atoms): 11 to 48 s each on 8 vCPUs (AMD EPYC, Intel Xeon).", "r²SCAN+rVV10 single point of a molecule in our DFT code, with a search for lower electronic states, 4 runs (2 to 3 atoms): 12 to 53 s each on 8 vCPUs (AMD EPYC, Intel Xeon).", "relaxations with the learned potential PET-MAD and D3(BJ) (113 atoms): 721 s on 8 vCPUs (AMD EPYC).", "search for the step's paths with the learned potential PET-MAD and D3(BJ) (118 atoms): 3,143 s on 16 vCPUs (Intel Xeon).", "starts for a second search with the learned potential PET-MAD and D3(BJ) (118 atoms): 234 s on 8 vCPUs (Intel Xeon).", "searches for saddles and their ends with a learned potential, and not DFT (118 atoms): 108 s on one shared H100.", "single points on a second search's paths with the learned potential PET-MAD and D3(BJ) (118 atoms): 278 s on 4 vCPUs (Intel Xeon).", "r²SCAN+rVV10 search for saddles and their ends in our DFT code, with the learned potential PET-MAD choosing the steps (118 atoms): 3,105 s on 16 vCPUs (Intel Xeon Platinum 8488C).", "first guesses at the step's saddles with the learned potential PET-MAD and D3(BJ) (115 atoms): 498 s on 16 vCPUs (AMD EPYC).", "relaxations with a learned potential, and not DFT (115 atoms): 69 s on one shared H100.", "checks of the proposed structures with the learned potential PET-MAD and D3(BJ) (115 atoms): 36 s on 8 vCPUs (AMD EPYC).", "rev-vdW-DF2 single point in our DFT code, with a search for lower electronic states, 2 runs (113 to 115 atoms): 35 to 118 s each on 16 vCPUs (AMD EPYC, Intel Xeon).", "RPBE single point in our DFT code, with a search for lower electronic states, 2 runs (113 to 115 atoms): 25 to 65 s each on 16 vCPUs (AMD EPYC, Intel Xeon).", "HSE06-D3(BJ) single point in our DFT code, with a search for lower electronic states (115 atoms): 543 s on 16 vCPUs (Intel Xeon).", "ωB97M-V single point in our DFT code, with a search for lower electronic states (115 atoms): 453 s on 16 vCPUs (AMD EPYC).", "rev-vdW-DF2 single point of a molecule in our DFT code, with a search for lower electronic states, 3 runs (2 to 3 atoms): 11 to 37 s each on 8 vCPUs (AMD EPYC, Intel Xeon).", "RPBE single point of a molecule in our DFT code, with a search for lower electronic states, 3 runs (2 to 3 atoms): 6 to 19 s each on 8 vCPUs (AMD EPYC, Intel Xeon).", "HSE06-D3(BJ) single point of a molecule in our DFT code, with a search for lower electronic states, 3 runs (2 to 3 atoms): 11 to 43 s each on 8 vCPUs (AMD EPYC, Intel Xeon).", "ωB97M-V single point of a molecule in our DFT code, with a search for lower electronic states, 3 runs (2 to 3 atoms): 27 to 106 s each on 8 vCPUs (AMD EPYC, Intel Xeon).", "HSE06-D3(BJ) single point in our DFT code, with a search for lower electronic states (113 atoms): 15 s on one H100.", "ωB97M-V single point in our DFT code, with a search for lower electronic states (113 atoms): 27 s on one H100.", "rev-vdW-DF2 single points on 4 structures in our DFT code, with a search for lower electronic states (118 atoms): 180 s on 16 vCPUs (AMD EPYC).", "RPBE single points on 4 structures in our DFT code, with a search for lower electronic states (118 atoms): 273 s on 16 vCPUs (Intel Xeon).", "HSE06-D3(BJ) single points on 4 structures in our DFT code, with a search for lower electronic states (118 atoms): 1,475 s on 16 vCPUs (Intel Xeon).", "ωB97M-V single points on 4 structures in our DFT code, with a search for lower electronic states (118 atoms): 5,416 s on 16 vCPUs (Intel Xeon).", "r²SCAN+rVV10 force constants by finite differences in our DFT code, 5 runs (113 to 118 atoms): 256 to 1,581 s each on 16 vCPUs (AMD EPYC, AMD EPYC 9755, Intel Xeon).", "r²SCAN+rVV10 force constants by finite differences in our DFT code, 3 runs (2 to 3 atoms): 23 to 127 s each on 8 vCPUs (AMD EPYC, Intel Xeon).", "search for adsorbed complexes with the learned potential PET-MAD and D3(BJ), 2 runs (118 atoms): 964 to 1,009 s each on 16 vCPUs (AMD EPYC, Intel Xeon).", "single points of a molecule or a capped cluster in HSE06-D3(BJ), ωB97M-V, r²SCAN+rVV10, in a triple-zeta basis, in our DFT code, 10 runs (2 to 15 atoms): 3 to 19 s each on 8 vCPUs (AMD EPYC, AMD EPYC 9755, Intel Xeon).", "CCSD(T) of a molecule or a capped cluster in a triple-zeta basis, with MP2 in a quadruple-zeta one, in our DFT code, 7 runs (10 to 15 atoms): 17 to 67 s each on 16 vCPUs (AMD EPYC, AMD EPYC 9755, Intel Xeon).", "CCSD(T) of a molecule or a capped cluster in a triple-zeta basis, with MP2 in a quadruple-zeta one, in our DFT code, 3 runs (2 to 3 atoms): 3 to 4 s each on 8 vCPUs (AMD EPYC, Intel Xeon)."]}